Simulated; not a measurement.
{"series": "the passivants of one O vacancy (at O163, a vacancy of O) in a stack of HfO₂ on GaN(0001), by the passivant", "what_changes": "the passivant", "about": "These values are gathered from the members' own records, and the series may have further members that aren't given here. A pair of members is compared in the methods that have both. The methods disagree on it if two put it in opposite orders, each by more than any stated margin, and it's otherwise too close to tell if one is within that margin. Signs are counted likewise. A percentage is null where the mean size is within the margin. Agreement between methods doesn't show that they're right.", "quantities": [{"quantity": "the binding energy against the free atoms or radicals, in eV, with the Fermi level at mid-gap in GaN", "methods_and_checks": ["Plane-wave PAW DFT, with waves that fade out about a cutoff of 510 eV and end at 561, the one k-point (¼, ¼, ¼) and 0.01 eV of Gaussian smearing. The meta-GGA r²SCAN and the screened hybrid HSE06 each relaxed all the atoms, at a fixed lattice. The learned potential PET-MAD proposed the forms. Each defect is in its lowest held charge, and a group such as OH is whole unless a note says otherwise. A layer's band edges are calculated apart, in the same functional on a k-mesh, and lined up by the potential at its inner atoms. They are the bulk material's, and lack a thin layer's confinement, though a monolayer's are those of the lone sheet. A crystal's have r²SCAN's shift from spin–orbit coupling, which nothing else has, and a glass's lie in the tails of its bands. Against 10 measured activation energies of H₂'s reaction with dangling bonds and of the H's loss, with zero-point terms, HSE06 was 0.35 eV off on average (16% of their size). That missed our marks, but beat predicting no change between like cases. The others' mean misses were: HISS 0.36 eV (17%), r²SCAN 0.39 eV (18%). At the Si and Ge of a channel, its barriers counted from H₂ in the gas were on average 0.33 eV too low (21%), and its energies to free an H atom 0.48 eV too high (18%). Some of the measured barriers count from H₂ dissolved in the oxide, which could move that first error by 0.1 eV (6%) either way. Those are all in Si, SiGe, SiC or SiO₂, and no other material's, passivant's or step's energy was checked. r²SCAN's anharmonic X–H stretches were on average 2.6% from 12 measured ones, some of them on free surfaces. That failed our check, as it did no better between like cases than predicting no change. Against 10 measured levels of dangling bonds at Si and SiC under SiO₂, HSE06 was 0.58 eV off on average (28% of the gap). That failed our check, as it did no better between like cases than predicting no change. On Si its +1/0 levels were on average 0.31 eV too low (28%), and its 0/−1 levels 0.13 eV too high (12%). On SiC those of a C adatom over a second-layer C, which may not be the measured centre, were 2.01 eV too high (62%). On the hollow site, which was tried afterwards, its +1/0 level was 0.43 eV too low (13%), and its 0/−1 level 0.92 eV too high (28%). Against 46 measured levels of main-group defects in bulk crystals, placed in the middle of such stacks' channels, HSE06 gave a value for 43, and was 0.13 eV off on average (7% of the gap). That missed our marks, but beat predicting no change between like cases. Against 24 measured levels of transition metals placed likewise, HSE06 was 0.18 eV off on average (13% of the gap). That passed our check. Against 9 measured levels in insulators, which are less surely assigned, HSE06 gave a value for 7, and was 0.54 eV off on average (8% of the insulator's calculated gap), mostly too low. That missed our marks, but beat predicting no change between like cases. Against 36 measured valence offsets at insulators, HSE06 was 0.73 eV off on average (36% of their size), mostly too low. That missed our marks, but beat predicting no change between like cases. HSE06's isotropic hyperfine couplings were a median of 22% from 9 measured ones. That missed our marks, but beat predicting no change between like cases. For HfO₂ on GaN(0001), the HSE06 barrier for holes from GaN into amorphous HfO₂, at its (0001) face, is 0.45 eV (75%) over the median of 5 laboratories' measurements, which span 1.1 eV. For HfO₂ on GaN(0001), the HSE06 barrier for holes from GaN into amorphous HfO₂, at its (000-1) face, is 0.71 eV (51%) under one laboratory's measurement."], "members": [{"member": "2 F", "note": "At mid-gap HSE06 has the charge +2 when bare, and 0 with the passivant. Bare: In HSE06's charge +2, +1 and 0 the atoms that have moved or rebonded reach nearly or right across the cell, so that form may need its own periodic images. Bare: In HSE06's charge +1 and 0 the stack has rebonded well beyond the defect, and an atom over 5 Å away has moved by over 1 Å. Its energy and levels include that rearrangement. With the passivant: In HSE06's charge 0 the stack has rebonded well beyond the defect, and an atom over 5 Å away has moved by over 1 Å. Its energy and levels include that rearrangement.", "HSE06": 9.7, "HISS": 10.15, "r²SCAN": 10.63}, {"member": "2 H", "note": "At mid-gap HSE06 has the charge +2 when bare, and +2 with the passivant. Bare: In HSE06's charge +2, +1 and 0 the atoms that have moved or rebonded reach nearly or right across the cell, so that form may need its own periodic images. In HSE06's charge +4 the passivant has left the vacancy's neighbours, and bonds only to O164 and O247. That charge's energies and levels are those of the open vacancy with the passivant beside it. In HSE06's charge +3 the passivant has left the vacancy's neighbours, and bonds only to O164 and O247. That charge's energies and levels are those of the open vacancy with the passivant beside it. In HSE06's charge +1 the passivant has left the vacancy's neighbours, and bonds only to O151 and O155. That charge's energies and levels are those of the open vacancy with the passivant beside it. Bare: In HSE06's charge +1 and 0 the stack has rebonded well beyond the defect, and an atom over 5 Å away has moved by over 1 Å. Its energy and levels include that rearrangement. With the passivant: In HSE06 these atoms have left their sites in the clean stack, by up to 1.8 Å: in charge +4 and +3, Hf224. The energies and levels of such a charge include that rearrangement.", "HSE06": 6.01, "HISS": 6.02, "r²SCAN": 6.23}, {"member": "F", "note": "At mid-gap HSE06 has the charge +2 when bare, and +1 with the passivant. Bare: In HSE06's charge +2, +1 and 0 the atoms that have moved or rebonded reach nearly or right across the cell, so that form may need its own periodic images. Bare: In HSE06's charge +1 and 0 the stack has rebonded well beyond the defect, and an atom over 5 Å away has moved by over 1 Å. Its energy and levels include that rearrangement. With the passivant: In HSE06's charge +1 the stack has rebonded well beyond the defect, and an atom over 5 Å away has moved by over 1 Å. Its energy and levels include that rearrangement.", "HSE06": 6.04, "HISS": 6.29, "r²SCAN": 6.48}, {"member": "H", "note": "At mid-gap HSE06 has the charge +2 when bare, and +1 with the passivant. Bare: In HSE06's charge +2, +1 and 0 the atoms that have moved or rebonded reach nearly or right across the cell, so that form may need its own periodic images. In HSE06's charge +3 the passivant has left the vacancy's neighbours, and bonds only to O164. That charge's energies and levels are those of the open vacancy with the passivant beside it. In HSE06's charge +2 the passivant has left the vacancy's neighbours, and bonds only to O164. That charge's energies and levels are those of the open vacancy with the passivant beside it. Bare: In HSE06's charge +1 and 0 the stack has rebonded well beyond the defect, and an atom over 5 Å away has moved by over 1 Å. Its energy and levels include that rearrangement. With the passivant: In HSE06 these atoms have left their sites in the clean stack, by up to 1.8 Å: in charge −1, H264. The energies and levels of such a charge include that rearrangement. With the passivant: In HSE06's charge +3, +2 and +1 the stack has rebonded well beyond the defect, and an atom over 5 Å away has moved by over 1 Å. Its energy and levels include that rearrangement.", "HSE06": 3.14, "HISS": 3.28, "r²SCAN": 3.42}, {"member": "N", "note": "At mid-gap HSE06 has the charge +2 when bare, and −1 with the passivant. Bare: In HSE06's charge +2, +1 and 0 the atoms that have moved or rebonded reach nearly or right across the cell, so that form may need its own periodic images. In HSE06's charge +5 the passivated vacancy has moved or spread, by the test that the bare one has. Such a charge's energies and levels include that rearrangement. Bare: In HSE06's charge +1 and 0 the stack has rebonded well beyond the defect, and an atom over 5 Å away has moved by over 1 Å. Its energy and levels include that rearrangement. With the passivant: In r²SCAN charge +3 lies 0.67 eV lower, by its relaxation alone, once the defect has moved to a site nearby, which isn't counted here. With the passivant: In HSE06 these atoms have left their sites in the clean stack, by up to 3.3 Å: in charge +5 and +4, O199 and O247; in charge +3, +2 and +1, O199. The energies and levels of such a charge include that rearrangement. With the passivant: In HSE06's charge +5, +4, +3, +2, +1 and 0 the stack has rebonded well beyond the defect, and an atom over 5 Å away has moved by over 1 Å. Its energy and levels include that rearrangement. ", "HSE06": 4.71, "HISS": 4.79, "r²SCAN": 5.31}], "agreement": {"margin": 0.05, "all methods": {"on_each_member's_sign": {"agree": 5, "disagree": 0}, "on_each_pair's_order": {"agree": 9, "disagree": 0, "too_close_to_tell": 1}}, "HISS against HSE06": {"on_each_member's_sign": {"agree": 5, "disagree": 0}, "on_each_pair's_order": {"agree": 9, "disagree": 0, "too_close_to_tell": 1}, "mean_difference": 0.186, "mean_absolute_difference_as_percent_of_the_mean_size": 3.1, "mean_absolute_difference_in_changes_between_members_as_percent_of_their_mean_size": 7.3}, "r²SCAN against HSE06": {"on_each_member's_sign": {"agree": 5, "disagree": 0}, "on_each_pair's_order": {"agree": 9, "disagree": 0, "too_close_to_tell": 1}, "mean_difference": 0.494, "mean_absolute_difference_as_percent_of_the_mean_size": 8.3, "mean_absolute_difference_in_changes_between_members_as_percent_of_their_mean_size": 12.0}}}, {"quantity": "the energy that passivation takes up, in eV, with atoms exchanged with their elements and the Fermi level at mid-gap in GaN"}, {"quantity": "the level +4/+3 with the passivant, in eV over the valence edge of GaN"}, {"quantity": "the level +4/+2 with the passivant, in eV over the valence edge of GaN"}, {"quantity": "the level +3/+2 with the passivant, in eV over the valence edge of GaN"}, {"quantity": "the level +2/+1 with the passivant, in eV over the valence edge of GaN"}, {"quantity": "the level +1/0 with the passivant, in eV over the valence edge of GaN"}, {"quantity": "the level +1/−1 with the passivant, in eV over the valence edge of GaN"}, {"quantity": "the level 0/−1 with the passivant, in eV over the valence edge of GaN"}]}